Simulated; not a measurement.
{"formula": "Au9InSn2", "space_group": "P-1", "property": "plasma frequency and Fermi velocity", "method": {"name": "r²SCAN", "program": "The DFT code and BoltzTraP2 26.3.1", "known_error": "In our tests on 28 metals, its plasma frequencies missed the measured ones by 13% in the median and were mostly too high, most of all in the magnets Fe and FeSn, at 1.7 and 2.6 times the measured."}, "notes": ["BoltzTraP2 interpolated the bands from 10001 irreducible k-points. The sums over the Fermi surface are at 300 K, without spin–orbit coupling. The plasma frequency is Drude's, unscreened. All electrons are taken to have one mean free path λ, which isn't calculated. Correlations that make electrons heavier are left out."], "structure": {"cell": {"a": 5.804, "b": 6.849, "c": 7.184, "alpha": 104.27, "beta": 110.77, "gamma": 106.3}, "sites": [["Au", "1a", 0, 0, 0], ["Au", "2i", 0.016, 0.3023, 0.3676], ["Au", "2i", 0.1686, 0.1691, 0.7203], ["Au", "2i", 0.2481, 0.5847, 0.9921], ["Au", "2i", 0.4748, 0.3865, 0.2734], ["In", "1d", 0.5, 0, 0], ["Sn", "2i", 0.3094, 0.7636, 0.4037]], "relaxed_in": "r²SCAN", "starting_structure": "a calculated one from the Alexandria database"}, "values": {"plasma_frequency_eV": 5.17, "rms_fermi_velocity_1e5_m_per_s": 8.31, "resistivity_times_mean_free_path_1e-16_ohm_m2": 16.3, "lowest_plasma_frequency_eV": 4.77, "highest_plasma_frequency_eV": 5.72, "resistivity_times_mean_free_path_along_best_axis_1e-16_ohm_m2": 13.6, "resistivity_times_mean_free_path_along_worst_axis_1e-16_ohm_m2": 18.9}, "ground_state": {"method": "r²SCAN", "program": "dft", "energy_above_hull_meV_per_atom": 48, "magnetic_order": "none"}, "notes_on_the_results": {"notes": ["The plasma frequency is 5.72 eV at 7° from the normal to the ac plane, 4.95 at 17° from [101] and 4.77 at 5° from [10−1], with a root mean square of 5.17. On their own k-mesh, these sums have 0.29 states per eV and atom at the Fermi level.", "The resistivity times λ is 13.6 × 10⁻¹⁶ Ω m² at 2° from the normal to the ac plane, 17.3 at 11° from [101] and 18.9 at 3° from [10−1], with a harmonic mean of 16.3."]}, "run_times": {"this_property": ["r²SCAN single point with band energies, 25 runs (12 atoms, 210 k-points): from 20 s (bands at 320 k-points) to 2.1 min (bands at 833 k-points) on 16 vCPUs, summing to 27 min.", "BoltzTraP2, band interpolation and Boltzmann transport, 3 runs (12 atoms): from 10 s (5 bands, 170 irreducible k-points) to 18 s (7 bands, 1,250 irreducible k-points) on 4 vCPUs (AMD EPYC), summing to 39 s.", "BoltzTraP2, band interpolation and Boltzmann transport, 2 runs (12 atoms, 7 bands): 33 s (3,520 irreducible k-points) and 3.5 min (10,001 irreducible k-points) on 32 vCPUs.", "Together these used 9.5 vCPU-hours."]}}